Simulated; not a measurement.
{"formula": "Ba3Sr2CaO6", "space_group": "C2/m", "property": "band gap", "method": {"name": "HSE06, without phonons or spin–orbit coupling, but for the values that name the coupling", "program": "dft", "known_error": "In our tests on 150 semiconductors to which it gave 1 to 4 eV, HSE06 missed the measured gap by 0.3 eV on average, and was up to about 1 eV too narrow in ionic ones."}, "notes": ["Coordinates of k are in the reciprocal axes of the conventional cell."], "values": {"band_gap_eV": 3.95, "gap_type": "direct", "valence_top_at": "zone-boundary point k = (0.5, 0.5, −0.5)", "conduction_bottom_at": "zone-boundary point k = (0.5, 0.5, −0.5)", "least_direct_gap_eV": 3.95, "band_gap_with_spin_orbit_eV": 3.92}, "structure": {"cell": {"a": 6.465, "b": 11.194, "c": 6.517, "beta": 109.3}, "sites": [["Ba", "2a", 0, 0, 0], ["Ba", "4g", 0, 0.3344, 0], ["Sr", "4h", 0, 0.167, 0.5], ["Ca", "2d", 0, 0.5, 0.5], ["O", "4i", 0.2537, 0, 0.7302], ["O", "8j", 0.2376, 0.3387, 0.7288]], "relaxed_in": "r²SCAN", "starting_structure": "a calculated one from the Alexandria database"}, "ground_state": {"method": "r²SCAN", "program": "dft", "energy_above_hull_meV_per_atom": 54, "band_gap_eV": 2.97, "magnetic_order": "none"}, "notes_on_the_results": {"notes": ["The conduction bands are as low at the zone-boundary point k = (0, 1, 0), to within 0.01 eV.", "The gap with spin–orbit coupling is HSE06's, less the 0.03 eV that the coupling takes from the gap in r²SCAN on this structure."]}, "run_times": {"this_property": ["HSE06 single point with band energies (12 atoms, 36 k-points, bands at 4 k-points): 27 s on 16 vCPUs (AMD EPYC).", "r²SCAN+SOC single point with band energies (12 atoms, 36 k-points, with a search for the band edges over many further k-points): 29 s on 16 vCPUs (AMD EPYC).", "Together these used 15 vCPU-minutes.", "Of these, the runs added for a study of the band edges with spin–orbit coupling (methods run: r²SCAN+SOC) used 7.7 vCPU-minutes.", "A calculation may also rest on runs that weren't added for it."]}}